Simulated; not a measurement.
{"formula": "CsCaNpCl6", "space_group": "P-31c", "property": "magnetic ground state among collinear orders", "method": {"name": "r²SCAN+rVV10", "program": "dft", "known_error": "On compounds of Ce, Yb and the actinides in our tests, it told rightly whether a magnet has a net moment or is an antiferromagnet in 29 of 41, and gave moments to 30 of 43 that have no magnetic order."}, "notes": ["The moments are spins alone, and a site's is that within a sphere whose radius is about 0.4 of its atom's shortest bond.", "The values with spin–orbit coupling rest on a further run, with no atom moved and the spins started along c. All the others leave it out. A small change in an actinide's spin doesn't show that the coupling matters little.", "A partly filled 5f shell has several states in r²SCAN, and a calculation can end in one that is up to 0.1 eV per atom above the lowest, with another gap and another ranking of the magnetic orders.", "The moments on neptunium are the spins alone, without the orbital moment, which opposes the spin and is usually as large or larger. The real moments on neptunium, and their order, may be quite different, or they may vanish.", "r²SCAN puts the filled 5f levels of neptunium too high and the empty ones too low, so the real gap may be much wider than r²SCAN's, as it was by 1.5 to 2 eV in our tests of three dioxides.", "With spin–orbit coupling a gap in r²SCAN+rVV10 is usually too narrow, so it needn't be nearer the real one than the gap without."], "caution": "Some of these results are doubtful; see the notes after them.", "structure": {"cell": {"a": 7.265, "c": 14.219}, "sites": [["Cs", "2b", 0, 0, 0], ["Ca", "2c", "1/3", "2/3", 0.25], ["Np", "2d", "2/3", "1/3", 0.25], ["Cl", "12i", -0.0027, 0.381, 0.6416]], "relaxed_in": "r²SCAN+rVV10", "starting_structure": "a calculated one from the Alexandria database"}, "values": {"magnetic_order": "ferromagnetic", "kind_of_order_is_decided_in_this_method": false, "net_moment_μB_per_formula_unit": 4.0, "magnetisation_T": 0.14, "site_moments_μB": {"Np": 3.68}, "with_spin_orbit": {"sizes_of_spin_moments_μB": {"Np": 3.55}, "net_spin_moment_μB_per_formula_unit": 3.88}, "without_it_on_the_same_k_points": {"sizes_of_spin_moments_μB": {"Np": 3.68}, "net_spin_moment_μB_per_formula_unit": 4.0}, "list_of_orders": [{"order": "spins opposed in 2/3 of the Np–Np pairs at 7.26 Å and 2/3 at 8.25 Å", "energy_meV_per_magnetic_atom": -0.1}, {"order": "spins opposed in 2/3 of the Np–Np pairs at 7.26 Å and 1/3 at 8.25 Å", "energy_meV_per_magnetic_atom": -0.1}, {"order": "spins opposed in 2/3 of the Np–Np pairs at 7.26 Å and half at 8.25 Å", "energy_meV_per_magnetic_atom": -0.1}, {"order": "spins opposed in none of the Np–Np pairs at 7.26 Å and all at 8.25 Å", "energy_meV_per_magnetic_atom": 0.0}, {"order": "parallel spins", "energy_meV_per_magnetic_atom": 0}]}, "ground_state": {"method": "r²SCAN+rVV10", "program": "dft", "energy_above_hull_meV_per_atom": 88}, "notes_on_the_results": {"notes": ["By their coarse meshes of k-points, the list's energies can be several meV off.", "The magnetic order is undecided, since the lowest states are too close to rank with confidence. One of them has opposed spins and no net moment, and the values are for another. The spins lie 7.3 Å or more apart and hardly couple, so they would be paramagnetic at all but the lowest temperatures.", "This is the lowest state found from six collinear starts. The list's distances and energies, per Np, are from rougher runs with fewer k-points, on the structure relaxed from parallel spins. The differences below zero are too small for those runs to tell, and the lowest had no final run. The list leaves out further states, from 0.0 up.", "A run with spin–orbit coupling can settle in several states, so it was started both afresh and from the saved density of a run without the coupling. The start from the density gives the values with the coupling, since it ended 313 meV per Np atom below the fresh start, which had a gap of 0.42 eV. These starts can't rule out a still lower state. Each run that read the density was on the DFT code, and its time includes a repeat of the run that saved it."]}}